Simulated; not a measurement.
{"step": "CNH2* → NH2* + C*", "face": "MnP-type RhSi(011)", "about": "Part of a network of reactions for the thermal atomic layer deposition of RhSi on itself. The slab was cut from the crystal at rev-vdW-DF2's lattice (a = 5.570, b = 3.107, c = 6.393 Å), and is 7.0 Å thick, with its lowest 50% of atoms held and Si outermost. In rev-vdW-DF2 it had the lowest surface energy of 38 endings of 9 low-index faces that aren't polar, each in its smallest cell, at chemical potentials midway between those of the film's equilibria with its two neighbouring solids. In rev-vdW-DF2's tests of this slab with Cl, CO and an adatom, a finer k-mesh than the energies' moved an energy of adsorption by up to 0.02 eV (1.2%), and more held layers by 0.05 eV (3.8%), where the percentages are of those energies' mean size. The film is taken to be this form of the crystal, though it may grow in another, or be amorphous.", "method": "Plane-wave PAW DFT in our DFT code. rev-vdW-DF2 made the structures and vibrations, from starts that learned potentials proposed, and r²SCAN+rVV10, optB88-vdW and RPBE are single points on those structures. optB88-vdW is close kin to rev-vdW-DF2, so their agreement shows little, and RPBE has no dispersion, so it binds large fragments too weakly. A star marks what is adsorbed. Each fragment is alone in its cell on a clean face, where a film that grows is crowded and rough. Energies are electronic, with no zero-point energy unless they say so. The slab is Rh48Si48, with its lowest 48 atoms held, in a cell of 1.58 nm² by 22.5 Å, with a dipole correction. Its k-mesh is 2×2 shifted for structures and 2×2 shifted for energies, which are extrapolated from a Gaussian smearing of 0.2 eV. Each energy had a search for lower electronic states. rev-vdW-DF2's also tested for a magnet, and the other methods have spin only where it found one. Wavenumbers are with the slab held still, so by the reduced mass the stretch of a bond to one of its atoms is too low, by up to about half where that atom is much the lighter. Reactants and products are each at their lowest found, and apart, from runs that aren't among those timed here. Atoms count as bonded within 1.22 times the sum of their covalent radii plus 0.1 Å, and hollows of different stacking aren't told apart.", "search": "The learned potential PET-MAD began 18 scans and 40 guesses with the bonds half made, and refined the lowest, which it also tried at 24 other places. Another learned potential climbed from 32 copies of the lowest tops. DFT tried 3 of the lowest paths, and a lower one may exist. Moves between sites and conformers are taken to be faster than the step. One calculator jumped between all these structures, which is the likely cause of any warning on its trajectory's energy.", "known_errors": ["Against 15 barriers of small molecules on Ru, Rh, Ir and NiAl, derived from measurements (three are those of functionals that match molecular beams, one of them RPBE), the mean absolute error was 0.41 eV (46% of the mean size) in rev-vdW-DF2, 0.50 (55%) in r²SCAN+rVV10, 0.35 (39%) in optB88-vdW and 0.16 (18%) in RPBE. On average rev-vdW-DF2 put the 7 from the gas 0.56 eV (77%) too low, the 5 splittings on the surface 0.29 eV (31%) too low and the 3 recombinations 0.28 eV (22%) too high. In rev-vdW-DF2, 29 differences between them of over 0.2 eV (0.87 on average) were 58% off, and 86% had the right sign. So rev-vdW-DF2 missed our pass mark (0.2 eV and 25%, with differences under 50% off and 85% right in sign). RPBE met it. Trends between faces are barely tested. No measured case had a halogen, a precursor or a large ligand, or was on Mo or a silicide.", "A random 162 steps were searched again on PET-MAD alone, about three times as hard and from another seed. In rev-vdW-DF2 its top was over 0.1 eV lower (about 14% of a typical barrier) in 24, and that much higher in 11. Only 10 of the lower ones were converged saddles that lead to the products, and those were at most 0.5 eV lower.", "As a test of the program alone, VASP made r²SCAN+rVV10 single points on the same structures for 1099 steps of smaller fragments without spin. Its barriers differed from our DFT code's by a mean 0.004 eV (0.6% of their mean size), and by at most 0.03."], "outcome": "The top is a saddle that was converged on DFT's forces, with a negative curvature along its mode. DFT relaxations from its two sides gave the structures before and after it. Those could stop at 0.05 eV/Å, so either may be a shelf and no true minimum.", "top_above_the_reactants_eV": {"rev-vdW-DF2": 1.39, "r²SCAN+rVV10": 1.44, "optB88-vdW": 1.39, "RPBE": 1.39, "range": "0.05 eV, 4% of their mean size (0.05 eV without RPBE)"}, "reaction_energy_eV": {"rev-vdW-DF2": 0.05, "r²SCAN+rVV10": -0.07, "optB88-vdW": -0.02, "RPBE": -0.03, "range": "0.12 eV, of values near zero (0.12 eV without RPBE)", "signs": "differ"}, "rates": {"about": "By transition-state theory, at kT/h over the highest in free energy of the top and the two sides, with no tunnelling, diffusion or count of equivalent paths. Where two fragments meet, a constant is per site, and is to be multiplied by both coverages. The adsorbate's atoms vibrate harmonically on a rigid slab, with imaginary modes and those under 50 cm⁻¹ raised to that, which understates the entropy of what is loosely bound.", "°C": [200, 300, 400], "forward": {"rev-vdW-DF2_zero_point_change_to_the_top_eV": -0.1, "rev-vdW-DF2_prefactor_over_the_top_at_300_°C_per_s": "4.5e+12", "log10_rate_constant_per_s": {"rev-vdW-DF2": [-1.2, 1.3, 3.0], "r²SCAN+rVV10": [-1.7, 0.9, 2.7], "optB88-vdW": [-1.2, 1.3, 3.0], "RPBE": [-1.2, 1.3, 3.0], "range": [0.5, 0.4, 0.3], "range_without_RPBE": [0.5, 0.4, 0.3]}}, "backward": {"rev-vdW-DF2_zero_point_change_to_the_top_eV": 0.0, "rev-vdW-DF2_prefactor_over_the_top_at_300_°C_per_s": "1.9e+12", "log10_rate_constant_per_s": {"rev-vdW-DF2": [-2.0, 0.5, 2.3], "r²SCAN+rVV10": [-3.7, -0.9, 1.1], "optB88-vdW": [-2.7, -0.1, 1.7], "RPBE": [-2.8, -0.2, 1.7], "range": [1.7, 1.4, 1.2], "range_without_RPBE": [1.7, 1.4, 1.2]}}}, "in_rev-vdW-DF2": {"apart": {"CNH2*": "C to 1 Rh and 1 Si", "C*": "C to 2 Rh and 2 Si", "NH2*": "N to 1 Si"}, "along_the_path": {"before": {"eV_against_the_top_on_the_structures_mesh": -0.87, "parting_C1–N2_Å": 1.47, "bonded": "C to 2 Rh and 2 Si; N to 1 Si"}, "top": {"eV_against_the_top_on_the_structures_mesh": 0.0, "parting_C1–N2_Å": 2.13, "bonded": "C to 2 Rh and 2 Si; N to 1 Si"}, "after": {"eV_against_the_top_on_the_structures_mesh": -0.98, "parting_C1–N2_Å": 2.87, "bonded": "C to 2 Rh and 2 Si; N to 1 Si"}}, "at_the_top": {"bonds_to_the_slab_Å": {"C1–Si(s)": [1.83, 2.12], "C1–Rh(s)": [1.99, 2.05], "N2–Si(s)": [1.8]}, "own_bonds_Å": {"N2–H3": 1.02, "N2–H4": 1.02}, "bader_charge_e": -1.68, "bader_charges_e": {"C1": -1.18, "N2": -1.29, "H3": 0.4, "H4": 0.39}, "work_function_eV": {"clean": 4.84, "with_it": 4.4}, "d_band_centre_of_the_bonded_atoms_when_clean_eV": -2.06, "largest_move_of_a_slab_atom_Å": 0.33, "wavenumbers_cm-1": "232i 121 340 383 483 485 575 632 735 1488 3390 3511", "structure_Å": "C1 0.00 0.00 0.74; N2 -1.23 -1.15 2.05; H3 -1.87 -0.50 2.49; H4 -0.76 -1.77 2.71; Rh(s) -1.05 0.71 -0.80; Rh(s) 0.91 -1.24 -0.63; Si(s) 1.31 1.19 0.30; Si(s) -1.35 -1.59 0.30"}}, "run_times": ["a search for a fragment's poses with the learned potential PET-MAD (100 atoms): 302 s on 16 vCPUs (Intel Xeon).", "a search for a step's saddles with the learned potential PET-MAD (100 atoms): 876 s on 16 vCPUs (AMD EPYC).", "rev-vdW-DF2 search for a saddle and its ends in our DFT code, with the learned potential PET-MAD choosing the steps (100 atoms): 1,098 s on 16 vCPUs (AMD EPYC).", "rev-vdW-DF2 relaxation of a slab in our DFT code (96 atoms): 34 s on 16 vCPUs (AMD EPYC).", "rev-vdW-DF2 single point on a slab in our DFT code, with a search for lower electronic states, 3 runs (96 to 100 atoms): 20 to 844 s each on 16 vCPUs (AMD EPYC, Intel Xeon).", "r²SCAN+rVV10 single point on a slab in our DFT code, with a search for lower electronic states, 2 runs (96 to 100 atoms): 98 to 151 s each on 16 vCPUs (AMD EPYC).", "optB88-vdW single point on a slab in our DFT code, with a search for lower electronic states, 2 runs (96 to 100 atoms): 34 to 60 s each on 16 vCPUs (AMD EPYC).", "RPBE single point on a slab in our DFT code, with a search for lower electronic states, 2 runs (96 to 100 atoms): 19 to 25 s each on 16 vCPUs (AMD EPYC).", "searches for saddles and their ends with a learned potential, and not DFT (100 atoms): 24 s on one shared H100.", "rev-vdW-DF2 force constants of an adsorbate by finite differences in our DFT code (100 atoms): 408 s on 16 vCPUs (AMD EPYC)."]}